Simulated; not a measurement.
{"formula": "Zn2GaSiAs4", "space_group": "I-42m", "property": "Bader charges", "method": {"name": "r²SCAN, with Bader's analysis of the density", "program": "our DFT code", "known_error": "In our tests on over 100 crystals, our DFT code's and VASP's mean charges of an element differed by 0.01 e in the median, and by about 0.3 e at most, in perchlorates, where our DFT code's match a calculation with all the electrons."}, "notes": ["A Bader charge is not an oxidation state: in a salt it's usually smaller, and in an alloy it also counts how the atoms share the space.", "Our own script averages the atoms' charges, and gives any maximum of the density on a bond between two like atoms of a non-metal or metalloid to those atoms.", "Electrons between the atoms, as in an electride, count as an atom's unless the density has a maximum there."], "values": {"mean_charges_e": {"Zn": 0.55, "Ga": 0.74, "Si": 1.3, "As": -0.79}, "mean_basin_volumes_Å3": {"Zn": 15.9, "Ga": 16.6, "Si": 13.8, "As": 28.3}}, "structure": {"cell": {"a": 5.486, "c": 11.639}, "sites": [["Zn", "4d", 0, 0.5, 0.25], ["Ga", "2a", 0, 0, 0], ["Si", "2b", 0, 0, 0.5], ["As", "8i", 0.243, 0.243, 0.3772]], "relaxed_in": "r²SCAN", "starting_structure": "a calculated one from the Alexandria database"}, "ground_state": {"method": "r²SCAN", "program": "our DFT code", "energy_above_hull_meV_per_atom": 50, "magnetic_order": "none"}, "run_times": {"this_property": ["Our DFT code, r²SCAN single point with Bader charges (8 atoms, 600 k-points): 29 s on 4 vCPUs (AMD EPYC)."]}}